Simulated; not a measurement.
{"formula": "ScTiZn2", "space_group": "P4/mmm", "property": "magnetic ground state among collinear orders", "method": {"name": "r²SCAN", "program": "dft", "known_error": "On metals with no moment on V to Ni or in an f shell in our tests, it told rightly whether a magnet has a net moment or is an antiferromagnet in 4 of 7, gave moments to 7 of 18 that have no magnetic order, and made weak magnets' moments several times too large. Its competing phases and elements may have used any of our builds. Put on one zero, their energies agreed within 0.13 meV per atom in nine of ten, but about one magnetic run in fifty ended in another state."}, "notes": ["The moments are spins alone, and a site's is that within a sphere whose radius is about 0.4 of its atom's shortest bond.", "r²SCAN can give a metal moments that are too large, or that the real one lacks, and can choose the wrong order."], "caution": "Some of these results are doubtful; see the notes after them.", "structure": {"cell": {"a": 3.271, "c": 6.312}, "sites": [["Sc", "1a", 0, 0, 0], ["Ti", "1b", 0, 0, 0.5], ["Zn", "2h", 0.5, 0.5, 0.2683]], "relaxed_in": "r²SCAN", "starting_structure": "a calculated one from the Alexandria database"}, "values": {"magnetic_order": "antiferromagnetic", "kind_of_order_is_decided_in_this_method": true, "net_moment_μB_per_formula_unit": 0.0, "site_moments_μB": {"Sc": [0.17, -0.17], "Ti": [0.75, -0.75]}, "list_of_orders": [{"order": "the ground state's order (spins opposed in half of the Ti–Ti pairs at 3.26 Å and none at 6.37 Å)", "energy_meV_per_magnetic_atom": -16.7}, {"order": "parallel spins", "energy_meV_per_magnetic_atom": 0}, {"order": "spins opposed in half of the Ti–Ti pairs at 3.26 Å and all at 6.37 Å", "energy_meV_per_magnetic_atom": 0.0}, {"order": "spins opposed in all of the Ti–Ti pairs at 3.26 Å and none at 6.37 Å (0.5 μB on Ti)", "energy_meV_per_magnetic_atom": 7.2}]}, "ground_state": {"method": "r²SCAN", "program": "dft", "energy_above_hull_meV_per_atom": 29}, "notes_on_the_results": {"notes": ["By their coarse meshes of k-points, the list's energies can be several meV off.", "Spins are opposed in half of the Ti–Ti pairs at 3.27 Å and in all at 4.63 Å. The spins form alternating (100) layers, 3.3 Å apart.", "This is the lowest state found from seven collinear starts. The list's distances and energies, per Ti, are from rougher runs with fewer k-points, on the structure relaxed from parallel spins. With the two compared states relaxed and with the full k-points, this state lies 16.2 meV per Ti below parallel spins. The list leaves out further states, from +27 up.", "In its magnetic order, a distortion strains the crystal by up to 0.6%, which is averaged out in the structure that is given."]}}